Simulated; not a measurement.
{"formula": "Mn3Ta2O8", "space_group": "I4_1/a", "property": "the gap and the moments in a hybrid functional", "method": {"name": "a hybrid functional, starting from the crystal as relaxed in r²SCAN+U (U = 1.7 eV on Mn)", "program": "dft", "settings": {"hybrid": "B3LYP"}, "run_in": "B3LYP", "as_run": ["The DFT code calculated the crystal as relaxed in r²SCAN+U, with no atom moved and in its magnetic order, in B3LYP, which has 20% exact exchange at every range, with parameters fitted to molecules."], "in_general": "Bands and any moments are made self-consistent in the hybrid from the ground state's magnetic order, with atoms held and without spin–orbit coupling. The less a crystal screens, the more exact exchange it needs. In our tests against 125 nonmagnetic solids' measured gaps, HSE06 was mostly nearer where PBE0 gave under 5 eV, which averaged 0.5 too wide. PBE0 was nearer above. Beyond 6.5 eV both fell short. The DFT code gives the levels and the moments, and our own scripts find the band edges among them."}, "notes": ["The DFT code calculated the crystal as relaxed in r²SCAN+U, with no atom moved and in its magnetic order, in B3LYP, which has 20% exact exchange at every range, with parameters fitted to molecules."], "structure": {"origin_choice": 2, "cell": {"a": 11.274, "c": 9.83}, "sites": [["Mn", "4a", 0, 0.25, 0.125], ["Mn", "4b", 0, 0.25, 0.625], ["Mn", "16f", 0.1156, 0.0443, 0.4065], ["Ta", "16f", 0.0762, 0.0549, 0.8705], ["O", "16f", 0.0374, 0.3968, 0.0194], ["O", "16f", 0.0504, 0.3785, 0.466], ["O", "16f", 0.062, 0.4472, 0.7534], ["O", "16f", 0.1777, 0.4609, 0.2454]], "relaxed_in": "r²SCAN+U (U = 1.7 eV on Mn)", "starting_structure": "a measured one from the Crystallography Open Database"}, "values": {"band_gap_by_B3LYP_in_eV": 3.98}, "notes_on_the_results": {"notes": ["Band gap (B3LYP): 3.98 eV, indirect, from the zone-boundary point k = (0.5, 0.5, 0.5) to Γ. The least direct gap is 4.00 eV, at Γ. r²SCAN+U's own gap is 2.91 eV, and its least direct gap is 2.93 eV. Here k is in the reciprocal axes of the conventional cell.", "Moments in B3LYP: Mn1 3.95 (3.96 before), Mn2 4.29 (4.30 before), Mn3 4.05 (4.07 before) μB, with a net moment of 0.00 μB per formula unit."]}, "run_times": {"this_calculation": ["B3LYP single point with band energies (52 atoms, 16 k-points, bands at 2 k-points, spin-polarised): 3.6 min on 32 vCPUs (AMD EPYC)."]}}